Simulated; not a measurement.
{"defect": "Ge in place of Al", "place": "0.1 Å into the amorphous InGa₃Zn₂O₈ from interface 1, amorphous InGa₃Zn₂O₈ under amorphous Al₂O₃", "stack": "amorphous Al₂O₃ on amorphous InGa₃Zn₂O₈", "series": ["an impurity on one Al site of amorphous Al₂O₃ (at atom Al149) in a stack of amorphous Al₂O₃ on amorphous InGa₃Zn₂O₈, by its element"], "model": "The clean cell has 270 atoms and is 11.0 × 11.0 Å in the plane. It repeats 14 Å of amorphous InGa₃Zn₂O₈ and 11 Å of amorphous Al₂O₃, with no vacuum. The periodic stack has 14 Å of amorphous InGa₃Zn₂O₈ and 11 Å of amorphous Al₂O₃, with two abrupt interfaces and no hydrogen. Both glasses were melted and quenched together, with walls to keep their cations from mixing, on the learned potential NEP89, and then annealed on the learned potential PET-MAD, while a restraint kept the layers from polarising along the normal. This one was chosen from 8 that r²SCAN relaxed, by their energies, gaps, built-in fields and odd coordinations. It was quenched as InGaZnO₄, and Ga then replaced half of the In, evenly in depth and on the sites with fewer neighbours. r²SCAN aged it by keeping whichever of 1022 local disturbances lowered it, and relaxed its atoms and its period at a fixed area. The glass rearranged on that replacement, with atoms moving by up to 2.2 Å, so a site may have other neighbours than in the InGaZnO₄ stack. It is one model of many possible local structures.", "method": "Plane-wave PAW DFT in our DFT code, with waves that fade out about a cutoff of 510 eV and end at 561, the one k-point (¼, ¼, ¼) and 0.01 eV of Gaussian smearing. The meta-GGA r²SCAN and the screened hybrid HSE06 each relaxed all the atoms, at a fixed lattice. The learned potential PET-MAD, which knows no charge, relaxed 42 starts near this site and proposed 6 forms. Rough neutral single points, and then the relaxed states' orbitals, suggested which charges could be stable with the Fermi level between about 0.0 and 4.5 eV on HSE06's scale below. No charge past ±4 was tried, nor past ±2 in a cell that differs from the clean one only by an O atom or an added H. r²SCAN relaxed the likeliest forms, and some that were built by rule, with the charge +1 or 0. In each charge that it held, it also relaxed any new form among the lowest two that another learned potential found from those forms and 32 or more distortions. That search had two rounds, whose starts and forms are counted together, repeats included. The second had more and other distortions, and handed up to twice as many forms to r²SCAN. HSE06 relaxed the lowest of them and further starts, with the charge +1 or 0. Each charge's lowest state was then solved again, in every functional, with a free spin and a search for lower electronic states. A charge counts only if it stays at the defect. Its periodic images are removed by this study's own solution of Komsa and Pasquarello's model, with a Gaussian charge and a fitted dipole between layers of calculated permittivity, lined up at the far atoms. As a check, HSE06 relaxed each state again in a cell of twice the area, without that search. A layer's band edges are calculated apart, in the same functional on a k-mesh, and lined up by the potential at its inner atoms. They are the bulk material's, and lack a thin layer's confinement, though a monolayer's are those of the lone sheet. A crystal's have r²SCAN's shift from spin–orbit coupling, which nothing else has, and a glass's lie in the tails of its bands. No energy has vibrations or temperature.", "known_errors": "Against 10 measured levels of dangling bonds at Si and SiC under SiO₂, HSE06 was 0.58 eV off on average (28% of the gap). That failed our check, as it did no better between like cases than predicting no change. On Si its +1/0 levels were on average 0.31 eV too low (28%), and its 0/−1 levels 0.13 eV too high (12%). On SiC those of a C adatom over a second-layer C, which may not be the measured centre, were 2.01 eV too high (62%). Against 46 measured levels of main-group defects in bulk crystals, placed in the middle of such stacks' channels, HSE06 gave a value for 43, and was 0.13 eV off on average (7% of the gap). That missed our marks, but beat predicting no change between like cases. Against 24 measured levels of transition metals placed likewise, HSE06 was 0.18 eV off on average (13% of the gap). That passed our check. Against 9 measured levels in insulators, which are less surely assigned, HSE06 gave a value for 7, and was 0.54 eV off on average (8% of the insulator's calculated gap), mostly too low. That missed our marks, but beat predicting no change between like cases. Against 36 measured valence offsets at insulators, HSE06 was 0.73 eV off on average (36% of their size), mostly too low. That missed our marks, but beat predicting no change between like cases. HSE06's isotropic hyperfine couplings were a median of 22% from 9 measured ones. That missed our marks, but beat predicting no change between like cases. A 4×4 k-mesh moved r²SCAN's formation energies of seven defects by up to 0.03 eV (about 1%) in a stack on Si that is 12 Å wide, and a Si vacancy's by 0.18 eV (about 5%) in one of 11 Å. The search for forms had one round unless the method says two, and it can miss a lower one, above all in a glass. After one round, a harder search put some charge over 0.1 eV lower in r²SCAN in 18 of 70 random defects, by 0.55 eV on average (19% of those formation energies) and up to 1.3. After two, a third round did so in 8 of 50 others, by 0.47 eV on average (23% of those formation energies) and up to 1.0. A state with fewer than two unpaired electrons had our DFT code's light search for lower electronic states, and its standard one lowered none of 180 such states. In 139 defects, VASP's r²SCAN levels on the same structures differed by 0.02 eV on average (0.8% of the first layer's HSE06 gap).", "notes": ["None of the other charges that were tried gave HSE06 a deep level in that range. This cell can't show a shallow level.", "In HSE06 the valence band of amorphous Al₂O₃ reaches into the gap of amorphous InGa₃Zn₂O₈, to 0.26 eV, so a level or a Fermi level under that lies in that band."], "conventions": "Edges, levels and orbitals count from each functional's own valence edge of amorphous InGa₃Zn₂O₈, where that layer comes nearest to the defect. A formation energy has the Fermi level there, and exchanges atoms with Ge and fcc Al. A solid element has its r²SCAN structure, a dense k-mesh, and no spin unless it's Cr, Mn, Fe, Co or Ni. A hybrid's energy for a metal is a doubtful zero, as the program often warned there of an unstable state, and its search lowered Co and Ni by 0.1 to 0.3 eV an atom. Atoms keep their numbers in the clean stack. The near atoms' places count from the defect's centre, with z across the layers. Each is at its periodic image nearest that, so a bond may cross the cell's edge. An IAO charge is an atom's charge in our DFT code's intrinsic atomic orbitals.", "the_site_in_the_clean_stack_in_HSE06": {"atoms": [{"atom": "Al149", "bonds_angstrom": ["O 1.750", "O 1.772", "O 1.779", "O 1.845", "O 2.184"], "iao_charge": 1.29}]}, "band_edges_eV": {"HSE06": {"amorphous InGa₃Zn₂O₈": {"valence": 0.0, "conduction": 2.86}, "amorphous Al₂O₃": {"valence": 0.26, "conduction": 5.7}}, "HISS": {"amorphous InGa₃Zn₂O₈": {"valence": 0.0, "conduction": 3.81}, "amorphous Al₂O₃": {"valence": 0.2, "conduction": 6.71}}, "TASK": {"amorphous InGa₃Zn₂O₈": {"valence": 0.0, "conduction": 2.71}, "amorphous Al₂O₃": {"valence": 0.15, "conduction": 6.27}}, "r²SCAN": {"amorphous InGa₃Zn₂O₈": {"valence": 0.0, "conduction": 1.71}, "amorphous Al₂O₃": {"valence": 0.19, "conduction": 4.57}}}, "lowest held charges as the Fermi level rises through the gap of amorphous InGa₃Zn₂O₈": {"HSE06": ["+1"], "HISS": ["+1"], "TASK": ["+1"], "r²SCAN": ["+1"]}, "charge_states": [{"charge": "+1", "formation_energy_eV": {"HSE06": 0.9, "HISS": 0.59, "r²SCAN": 1.96}, "in_HSE06": {"net_spin_moment_mu_B": 0, "atoms": [{"atom": "Ge271", "bonds_angstrom": {"O105": 1.764, "O134": 1.779, "O204": 1.787, "O130": 1.826, "O82": 2.015}, "iao_charge": 1.59}], "new_bonds_angstrom": {"O82–Ge271": 2.02, "O105–Ge271": 1.76, "O130–Ge271": 1.83, "O134–Ge271": 1.78, "O204–Ge271": 1.79}, "largest_move_of_a_host_atom_angstrom": {"within 5 Å": 0.15, "beyond": 0.18}, "included_correction_for_periodic_images_eV": 0.07, "near_atoms_angstrom": {"Ge271": [0.0, 0.0, 0.0], "O105": [0.52, 1.59, -0.55], "O134": [-1.62, -0.03, 0.73], "O204": [1.2, -1.32, 0.14], "O130": [-0.24, -0.44, -1.76], "O82": [0.7, 0.25, 1.87], "Al172": [1.35, -1.55, 1.96], "Al171": [-1.37, -0.55, 2.55], "O229": [-0.61, -2.14, 1.98], "Ga8": [0.93, -2.65, -1.07], "In40": [0.56, 1.35, -2.71], "Al169": [0.56, 3.03, 0.46], "O117": [-0.87, -2.98, -1.05], "Al153": [2.42, 1.07, 1.98], "In31": [-2.03, -1.48, -2.2], "Al179": [-3.38, 0.01, -0.06], "O112": [-2.99, 0.37, -1.73]}}, "change of HSE06's formation energy in a cell of twice the area, eV": 0.0}], "to_add_to_HSE06's_formation_energies_eV": {"with Al from amorphous Al₂O₃ that is in equilibrium with the element O": -7.49}, "charges_tried_and_not_held": {"HSE06": {"0": "an electron lay in the stack's own empty states, wholly or in part"}, "r²SCAN": {"0": "an electron lay in the stack's own empty states, wholly or in part"}}, "agreement_of_the_functionals": {"formation_energies_of_one_sign": "1 of 1"}, "run_times": ["r²SCAN relaxation in our DFT code, 6 runs (270 atoms): 85 to 415 s each on 16 vCPUs (AMD EPYC, Intel Xeon).", "search of the defect's forms with the learned potential PET-MAD, 2 runs (270 atoms): 195 to 264 s each on 16 vCPUs (AMD EPYC, Intel Xeon).", "r²SCAN single point with a search for lower states in our DFT code, 2 runs (270 atoms): 137 to 210 s each on 16 vCPUs (AMD EPYC, Intel Xeon).", "r²SCAN rough single points on the proposed forms in our DFT code, 2 runs (270 atoms): 68 to 87 s each on 16 vCPUs (AMD EPYC).", "relaxations with a learned potential, and not DFT, 2 runs (270 atoms): 9 to 15 s each on one shared H100.", "HSE06 relaxation in our DFT code, 2 runs (270 to 540 atoms): 25 to 29 s each on one H200.", "HSE06 single point with a search for lower states in our DFT code, 2 runs (270 atoms): 588 to 589 s each on 32 vCPUs (AMD EPYC).", "HSE06 relaxation in our DFT code (270 atoms): 425 s on 16 vCPUs (AMD EPYC).", "HSE06 relaxation in our DFT code (270 atoms): 1,096 s on 32 vCPUs (Intel Xeon).", "HISS single point with a search for lower states in our DFT code (270 atoms): 53 s on one H100.", "HISS single point with a search for lower states in our DFT code (270 atoms): 559 s on 32 vCPUs (AMD EPYC).", "TASK single point with a search for lower states in our DFT code (270 atoms): 13 s on one H100.", "TASK single point with a search for lower states in our DFT code (270 atoms): 145 s on 16 vCPUs (AMD EPYC).", "HSE06 relaxation in our DFT code (540 atoms): 45 s on one H100."]}